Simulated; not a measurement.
{"material": "Cr(110) on Mg-ended KMgF₃(001) (cubic perovskite structure)", "family": "metal films on oxides and halides", "design": {"metal": "Cr(110)", "substrate": "KMgF3(001):Mg"}, "interface": "Cr(110) on Mg-ended KMgF₃(001) (cubic perovskite structure)", "metal_structure": "bcc", "model": "A clean film on a clean face, at 0 K. It is strained to a common cell with at least six of its atoms to a layer, and never to a smaller one or a multiple of that, even where the two lattices match, so it usually meets the face at many different sites. The work of adhesion is the work to part them, or twice the metal's surface energy if that is less. The contact angle follows from it by the Young–Dupré equation.", "method": "r²SCAN+rVV10 with PAW at 450 eV, in our DFT code. The learned potential PET-MAD searched for the face's reconstruction and the film's placing, and DFT relaxed the lowest that it found, with the ceramic's lower half held and the film's outer layers rigid. There is no dipole correction. Each material's crystal and surface energy, and an insulator's band edges, were calculated once beforehand, and aren't among this design's timed runs.", "check_against_measurements": {"summary": "The work of adhesion was compared with published wetting, mostly read at second hand (Harding 1970, Ogino 1973, Li 1992, Gladkikh 2015, and others). Nearly all is of liquid drops, whose works were divided by 0.78, the median ratio of the liquids' measured tensions to the calculated surface energies. On 46 pairs, changes were 0.73 J/m² off, against 0.84 for predicting none, but changes of substrate alone were no better than predicting none, and Fe, Co and Ni on silica came out about 1 J/m² too low. So the least change is supported only for a change of metal. A single contact angle, fitted to all pairs, does better, at 0.60. Pairs that reacted in the laboratory were left out, though some are allowed here, such as Ti on MgO. The angle was not scored, and the height and the barrier are unchecked. Three pairs that were found later, on Y₂O₃ and BaTiO₃, were missed by 0.4 to 0.6 J/m², and leave those figures nearly as they are. Only 16 of the listed crystals were compared, so the rest are unchecked, as are films of Sb, Bi and compounds.", "properties": {"work of adhesion": {"bar": "missed, with an error in a change of 0.73 J/m² where at most 0.45 was allowed, and 73% of signs right where 80% were needed", "least_change_taken_as_resolved": "0.8 J/m²"}}, "failed": {"a work of adhesion's change between two substrates": "an error in a change of 0.68 J/m², against a bar of 0.45 and 0.60 for predicting no change"}}, "warnings": ["This face's ending names its highest atoms, or an ionic crystal's highest cation, which needn't make up its whole outer plane.", "This method makes chromium far too magnetic, with 2.4 to 2.8 μB inside test films and a lattice constant of 2.945 Å in our DFT code, and 2.7 μB and 2.950 Å for the crystal in VASP, against a measured 0.62 μB and 2.884 Å (as quoted by Harris-Lee et al. 2021, arXiv:2103.02532). Held nonmagnetic, in cells of other strains, its surface energy was a quarter higher, and its work to part about 0.1 J/m² higher on three oxides and 1.0 higher on one nitride. So its values needn't be real chromium's.", "The pair was screened for reactions by a potential with no spin, which can miss this metal's."], "work_of_adhesion_J_per_m2": 0.55, "work_to_part_J_per_m2": 0.55, "work_to_part_before_sides_relax_J_per_m2": 0.84, "work_to_part_by_PET_MAD_J_per_m2": 0.47, "given_back_as_sides_relax_J_per_m2": {"film": 0.1, "ceramic": 0.19}, "contact_angle_degrees": 146, "metal_surface_energy_J_per_m2": 3.13, "ceramic_surface_energy_mean_of_both_faces_J_per_m2": 0.71, "first_layer_above_highest_ceramic_atom_angstrom": 2.4, "first_layer_to_nearest_ceramic_atom": {"Cr–K": {"least_angstrom": 4.63, "mean_angstrom": 4.89, "film_atoms": 8, "film_atoms_near_the_least": 5, "near_means_within_angstrom": 0.35}, "Cr–F": {"least_angstrom": 2.25, "mean_angstrom": 2.79, "film_atoms": 8, "film_atoms_near_the_least": 4, "near_means_within_angstrom": 0.35}, "Cr–Mg": {"least_angstrom": 2.89, "mean_angstrom": 3.1, "film_atoms": 8, "film_atoms_near_the_least": 6, "near_means_within_angstrom": 0.35}}, "in_the_top_angstrom_of_a_cell_of_the_bare_face": "2 F and 1 Mg", "area_angstrom2": 47.1, "film_principal_strains": [0.009, -0.0487], "angle_as_laid_between_film_shortest_in_plane_bond_and_face_shortest_repeat_degrees": 11.3, "k_mesh": [5, 3, 1], "electron_barrier_with_HSE06_edges_eV": 3.72, "ceramic_HSE06_gap_on_its_mesh_eV": 9.72, "barrier_range_over_the_middle_atoms_eV": 0.2, "barrier_definition": "The bulk's HSE06 conduction edge, lined up on the electrostatic potential at the slab's middle atoms, less the slab's r²SCAN+rVV10 Fermi level. The range is the span of those atoms' line-ups. That span is between single sites of a thin, relaxed slab, and isn't the mean's error. In 173 test designs the innermost atoms alone moved the mean by at most about 0.25 eV.", "bulk_HSE06_and_r2SCAN_edges_seconds_on_16_CPUs": 21, "crystals": ["KMgF₃ is indexed in Pm-3m, with a = 3.962 Å, as DFT relaxed it. It started from the Crystallography Open Database's entry 9006966, which PET-MAD relaxed first."], "structure_relaxed_by_PET_MAD": {"cell_angstrom": [[3.962, 3.962, 0.0], [-7.924, 3.962, 0.0], [0.0, 0.0, 29.492]], "elements": ["K", "K", "K", "F", "F", "F", "Mg", "Mg", "Mg", "F", "F", "F", "F", "F", "F", "K", "K", "K", "F", "F", "F", "Mg", "Mg", "Mg", "F", "F", "F", "F", "F", "F", "K", "K", "K", "F", "F", "F", "Mg", "Mg", "Mg", "F", "F", "F", "F", "F", "F", "Cr", "Cr", "Cr", "Cr", "Cr", "Cr", "Cr", "Cr", "Cr", "Cr", "Cr", "Cr", "Cr", "Cr", "Cr", "Cr", "Cr", "Cr", "Cr", "Cr", "Cr", "Cr", "Cr", "Cr", "Cr", "Cr", "Cr", "Cr", "Cr", "Cr", "Cr", "Cr"], "positions_angstrom": [[-3.962, 3.962, 5.567], [-7.924, 3.962, 5.567], [0.0, 3.962, 5.567], [-1.981, 5.943, 5.5], [1.981, 1.981, 5.5], [-1.981, 1.981, 5.5], [-1.981, 5.943, 7.466], [1.981, 1.981, 7.466], [-1.981, 1.981, 7.466], [-3.962, 5.943, 7.494], [0.0, 1.981, 7.494], [-3.962, 1.981, 7.494], [-1.981, 3.962, 7.494], [-5.943, 3.962, 7.494], [1.981, 3.962, 7.494], [-3.962, 3.962, 9.465], [0.0, 0.0, 9.465], [0.0, 3.962, 9.465], [-1.981, 5.943, 9.465], [1.981, 1.981, 9.465], [-1.981, 1.981, 9.465], [-1.99, 5.961, 11.44], [1.979, 1.993, 11.434], [-1.973, 1.983, 11.442], [-3.972, 5.953, 11.477], [0.007, 1.991, 11.476], [-3.962, 1.992, 11.505], [-1.984, 3.97, 11.512], [-5.948, 3.982, 11.474], [1.981, 3.964, 11.472], [-3.968, 3.97, 13.412], [0.0, 0.011, 13.421], [-0.004, 3.99, 13.411], [-2.061, 6.053, 13.456], [1.974, 2.014, 13.509], [-1.89, 1.895, 13.468], [-1.99, 5.927, 15.408], [1.99, 1.995, 15.454], [-1.982, 2.068, 15.414], [-4.027, 5.773, 15.585], [0.092, 2.268, 15.636], [-3.961, 1.984, 15.269], [-1.992, 3.99, 15.203], [-6.236, 3.951, 15.596], [2.322, 4.059, 15.693], [-2.686, 7.896, 17.934], [-5.8, 10.802, 18.204], [-0.596, 9.738, 18.03], [-7.711, 8.772, 18.07], [-2.237, 5.242, 18.222], [-5.395, 8.246, 17.901], [-0.216, 7.237, 18.08], [-3.347, 10.134, 17.983], [-1.275, 6.317, 19.961], [-4.217, 9.233, 19.91], [0.695, 8.288, 20.014], [-6.192, 7.25, 19.879], [-3.769, 6.819, 19.907], [-6.702, 9.724, 19.977], [-1.774, 8.787, 19.894], [-4.698, 11.699, 19.98], [-2.751, 7.768, 21.909], [-5.723, 10.74, 21.909], [-0.77, 9.749, 21.909], [-7.704, 8.759, 21.909], [-2.256, 5.292, 21.909], [-5.228, 8.264, 21.909], [-0.275, 7.273, 21.909], [-3.247, 10.244, 21.909], [-1.266, 6.282, 23.992], [-4.237, 9.254, 23.992], [0.716, 8.264, 23.992], [-6.218, 7.273, 23.992], [-3.742, 6.778, 23.992], [-6.714, 9.749, 23.992], [-1.761, 8.759, 23.992], [-4.732, 11.73, 23.992]]}, "structure_relaxed_by_DFT": {"cell_angstrom": [[3.962, 3.962, 0.0], [-7.924, 3.962, 0.0], [0.0, 0.0, 29.492]], "elements": ["K", "K", "K", "F", "F", "F", "Mg", "Mg", "Mg", "F", "F", "F", "F", "F", "F", "K", "K", "K", "F", "F", "F", "Mg", "Mg", "Mg", "F", "F", "F", "F", "F", "F", "K", "K", "K", "F", "F", "F", "Mg", "Mg", "Mg", "F", "F", "F", "F", "F", "F", "Cr", "Cr", "Cr", "Cr", "Cr", "Cr", "Cr", "Cr", "Cr", "Cr", "Cr", "Cr", "Cr", "Cr", "Cr", "Cr", "Cr", "Cr", "Cr", "Cr", "Cr", "Cr", "Cr", "Cr", "Cr", "Cr", "Cr", "Cr", "Cr", "Cr", "Cr", "Cr"], "positions_angstrom": [[-3.962, 3.962, 5.567], [-7.924, 3.962, 5.567], [0.0, 3.962, 5.567], [-1.981, 5.943, 5.5], [1.981, 1.981, 5.5], [-1.981, 1.981, 5.5], [-1.981, 5.943, 7.466], [1.981, 1.981, 7.466], [-1.981, 1.981, 7.466], [-3.962, 5.943, 7.494], [0.0, 1.981, 7.494], [-3.962, 1.981, 7.494], [-1.981, 3.962, 7.494], [-5.943, 3.962, 7.494], [1.981, 3.962, 7.494], [-3.962, 3.962, 9.465], [0.0, 0.0, 9.465], [0.0, 3.962, 9.465], [-1.981, 5.943, 9.465], [1.981, 1.981, 9.465], [-1.981, 1.981, 9.465], [-1.988, 5.956, 11.431], [1.981, 1.988, 11.42], [-1.971, 1.978, 11.432], [-3.97, 5.948, 11.443], [0.009, 1.988, 11.44], [-3.96, 1.988, 11.472], [-1.981, 3.966, 11.48], [-5.946, 3.978, 11.437], [1.984, 3.96, 11.433], [-3.975, 3.96, 13.388], [0.005, 0.003, 13.4], [0.007, 3.988, 13.384], [-2.055, 6.057, 13.4], [1.972, 2.008, 13.435], [-1.886, 1.876, 13.411], [-1.986, 5.892, 15.357], [1.994, 1.99, 15.366], [-1.973, 2.074, 15.359], [-4.023, 5.76, 15.49], [0.091, 2.259, 15.555], [-3.957, 1.979, 15.23], [-1.986, 3.977, 15.074], [-6.212, 3.936, 15.525], [2.3, 4.048, 15.596], [-2.69, 7.74, 17.849], [-5.762, 10.747, 18.162], [-0.722, 9.755, 17.965], [-7.755, 8.76, 18.039], [-2.233, 5.27, 18.185], [-5.314, 8.256, 17.814], [-0.245, 7.258, 18.06], [-3.308, 10.201, 17.914], [-1.273, 6.291, 20.135], [-4.23, 9.219, 20.068], [0.7, 8.26, 20.164], [-6.219, 7.248, 20.054], [-3.761, 6.79, 20.084], [-6.709, 9.713, 20.125], [-1.776, 8.762, 20.062], [-4.722, 11.706, 20.155], [-2.755, 7.756, 22.207], [-5.726, 10.728, 22.207], [-0.774, 9.738, 22.207], [-7.708, 8.747, 22.207], [-2.26, 5.28, 22.207], [-5.231, 8.252, 22.207], [-0.279, 7.261, 22.207], [-3.25, 10.233, 22.207], [-1.269, 6.271, 24.29], [-4.241, 9.242, 24.29], [0.712, 8.252, 24.29], [-6.222, 7.261, 24.29], [-3.745, 6.766, 24.29], [-6.717, 9.738, 24.29], [-1.764, 8.747, 24.29], [-4.736, 11.718, 24.29]]}, "run_times": ["search of a film's placings with PET-MAD (77 atoms): 101 s on 16 vCPUs (AMD EPYC).", "r²SCAN+rVV10 relaxation of a slab in our DFT code, 6 runs (32 to 77 atoms): 62 to 321 s each on 16 vCPUs (AMD EPYC).", "r²SCAN+rVV10 levels of a slab in our DFT code (77 atoms): 105 s on 16 vCPUs (AMD EPYC)."]}